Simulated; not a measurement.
{"formula": "ZrSiS", "space_group": "P4/nmm", "property": "the elastic constants, and the bulk, shear and Young's moduli", "method": {"name": "small strains, starting from the crystal as relaxed in SCAN", "program": "VASP 6.6.1", "run_in": "SCAN", "as_run": ["VASP strained the relaxed crystal, in SCAN."], "in_general": "The cell is strained slightly along each independent direction, its atoms are relaxed, and the elastic constants are read from the stresses, in the ground state's own method and magnetic order. The moduli are Hill's means for a dense polycrystal at 0 K. They say how a perfect crystal gives at first, and nothing of when it yields or breaks. Our DFT code, VASP or ABINIT gives the forces and stresses, and our own scripts fit the constants to them. Outside our DFT code they also relax the atoms, and they correct VASP's stress for its cutoff."}, "notes": ["VASP strained the relaxed crystal, in SCAN."], "values": {"bulk_modulus_in_GPa": 137, "shear_modulus_in_GPa": 96, "Young's_modulus_in_GPa": 233}, "structure": {"origin_choice": 2, "cell": {"a": 3.548, "c": 8.131}, "sites": [["Zr", "2c", 0.25, 0.25, 0.2681], ["Si", "2a", 0.75, 0.25, 0], ["S", "2c", 0.25, 0.25, 0.623]], "relaxed_in": "SCAN", "starting_structure": "a measured one from the Crystallography Open Database"}, "notes_on_the_results": {"notes": ["Elastic constants in GPa (atoms relaxed under strains of about 2%, x along a and y in the plane of a and b): C₁₁ = 278, C₁₂ = 72.2, C₁₃ = 82.0, C₃₃ = 210, C₄₄ = 91.5, C₆₆ = 130.", "A polycrystal, by Hill's mean: bulk modulus 137 GPa, shear modulus 96.0 GPa, Young's modulus 233 GPa, Poisson's ratio 0.22."]}, "run_times": {"this_calculation": ["The learned potential PET-OMat, finite-difference Hessian to precondition DFT's relaxation, 4 runs (6 atoms): 9 to 10 s each on 4 vCPUs (AMD EPYC), summing to 37 s.", "VASP, SCAN relaxation in a fixed cell for the elastic constants, 2 runs (6 atoms, 3,249 k-points, 4 steps): 19 to 20 min each on 32 vCPUs.", "VASP, SCAN relaxation in a fixed cell for the elastic constants, 2 runs (6 atoms, 3,249 k-points): 13 min (4 steps) and 13 min (5 steps) on 16 vCPUs (AMD EPYC).", "Together these used 28 vCPU-hours."]}}